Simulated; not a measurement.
{"formula": "SrAgAu2Al", "space_group": "I-4m2", "property": "Bader charges", "method": {"name": "r²SCAN, with Bader's analysis of the density", "program": "our DFT code", "known_error": "In our tests on over 100 crystals, our DFT code's and VASP's mean charges of an element differed by 0.01 e in the median, and by about 0.3 e at most, in perchlorates, where our DFT code's match a calculation with all the electrons."}, "notes": ["A Bader charge is not an oxidation state: in a salt it's usually smaller, and in an alloy it also counts how the atoms share the space.", "Our own script averages the atoms' charges, and gives any maximum of the density on a bond between two like atoms of a non-metal or metalloid to those atoms.", "Electrons between the atoms, as in an electride, count as an atom's unless the density has a maximum there.", "The values leave out spin–orbit coupling."], "structure": {"cell": {"a": 4.25, "c": 12.307}, "sites": [["Sr", "2a", 0, 0, 0], ["Ag", "2c", 0, 0.5, 0.25], ["Au", "4e", 0, 0, 0.3872], ["Al", "2d", 0, 0.5, 0.75]], "relaxed_in": "r²SCAN", "starting_structure": "a calculated one from the Alexandria database"}, "values": {"mean_charges_e": {"Sr": 1.46, "Ag": -0.18, "Au": -1.3, "Al": 1.32}, "mean_basin_volumes_Å3": {"Sr": 18.9, "Ag": 20.8, "Au": 29.5, "Al": 12.5}}, "ground_state": {"method": "r²SCAN", "program": "our DFT code", "energy_above_hull_meV_per_atom": 94, "magnetic_order": "none"}, "run_times": {"this_property": ["Our DFT code, r²SCAN single point with Bader charges (5 atoms, 800 k-points): 28 s on 4 vCPUs (Intel Xeon)."]}}